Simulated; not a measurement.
{"formula": "LiNbO3", "space_group": "R3c", "property": "lattice thermal conductivity", "of": {"temperature_K": 300}, "method": {"name": "the phonons' Boltzmann equation with three-phonon, four-phonon and isotope scattering, and wave-like tunnelling between branches, on forces from r²SCAN", "program": "The DFT code, phono3py 4.13 and FourPhonon 1.3, with our own scripts for the force constants", "known_error": "In our test of r²SCAN near 300 K on 44 crystals that are bonded in three dimensions, it lay typically 13% above single crystals' measured values and 50% above polycrystals', and one in ten was off by a factor of 2."}, "notes": ["The conductivity is a mean over directions, for the perfect lattice as it is at 0 K, whether or not that survives to this temperature.", "The force constants were fitted to the forces in 142 randomly displaced supercells, with Born charges found by perturbation theory with r²SCAN.", "The strongest bonds set the cubic forces' share, which says little of a loosely held atom.", "The carriers' medians are weighted by the heat that each mode carries, and that of the free path needn't be the product of the other two. These medians follow whichever modes still carry the heat, so more scattering can raise them.", "Branches are counted from the lowest at each wavevector.", "The phonons' mesh has 1,089 wavevectors, and a listed mode's share of the heat is that of all its equivalent wavevectors together. The modes nearest Γ also stand for the longer waves that the mesh misses, so their shares, and those of the lowest frequencies, depend on the mesh.", "Tunnelling between branches is in the conductivity, and is left out of the shares of the heat and of the medians. Tunnelling isn't calculated again for any figure in grains, with one isotope or without four-phonon scattering.", "The grains' walls are taken to scatter every phonon.", "Wavevectors q are in the reciprocal axes of the conventional cell.", "The remaining notes are on the crystal's structure and ground state.", "In a wide-gap oxide of Ti, V, Nb, Ta, Mo or W, the gap in r²SCAN is typically 0 to 15% below the measured edge of absorption, by our tests."], "structure": {"cell": {"a": 5.138, "c": 13.885}, "sites": [["Li", "6a", 0, 0, 0], ["Nb", "6a", 0, 0, 0.218], ["O", "18b", 0.0448, 0.3436, 0.281]], "relaxed_in": "r²SCAN", "starting_structure": "a measured one from the Crystallography Open Database"}, "values": {"conductivity_W_per_m_K": 4.6, "conductivity_by_axis_W_per_m_K": {"a": 4.1, "b": 4.1, "c": 5.5}, "isotopically_pure_conductivity_W_per_m_K": 4.6, "conductivity_in_100_nm_grains_W_per_m_K": 3.7, "lattice_thermal_diffusivity_mm2_per_s": 1.5, "isochoric_heat_capacity_MJ_per_m3_K": 2.97, "heat_carriers": {"median_free_path_nm": 14, "median_speed_km_per_s": 3.7, "median_lifetime_ps": 3.4, "percent_of_heat_capacity_that_carries_half_the_heat": 1.1}, "frequency_below_which_heat_is_carried_cm-1": {"50%": 90, "90%": 235}, "percent_of_heat_by_frequency_cm-1": {"0 to 50": 21, "50 to 100": 35, "100 to 150": 26, "150 to 200": 7, "200 to 250": 2, "250 to 300": 1, "300 to 350": 2, "350 to 400": 1, "400 to 450": 1, "over 450": 4}, "percent_of_heat_by_branch": {"1": 23, "2": 30, "3": 30, "4": 2, "5": 2, "6": 2, "7 to 30": 11}, "modes_that_carry_the_most_heat": [{"branch": 3, "at": "q = (1/11, 0, 0)", "equivalent_wavevectors": 6, "frequency_cm-1": 47, "speed_km_per_s": 6.8, "lifetime_ps": 12, "percent_of_heat": 4.7}, {"branch": 2, "at": "q = (1/11, 0, 0)", "equivalent_wavevectors": 6, "frequency_cm-1": 31, "speed_km_per_s": 4.7, "lifetime_ps": 21, "percent_of_heat": 3.8}, {"branch": 3, "at": "q = (0, 0, 1/3)", "equivalent_wavevectors": 2, "frequency_cm-1": 57, "speed_km_per_s": 7.0, "lifetime_ps": 19, "percent_of_heat": 3.7}, {"branch": 1, "at": "q = (0, 1/11, 1/3)", "equivalent_wavevectors": 6, "frequency_cm-1": 42, "speed_km_per_s": 3.8, "lifetime_ps": 24, "percent_of_heat": 2.9}, {"branch": 2, "at": "q = (1/11, 0, 1/3)", "equivalent_wavevectors": 6, "frequency_cm-1": 42, "speed_km_per_s": 3.9, "lifetime_ps": 21, "percent_of_heat": 2.7}, {"branch": 3, "at": "q = (0, 1/11, 1/3)", "equivalent_wavevectors": 6, "frequency_cm-1": 75, "speed_km_per_s": 6.9, "lifetime_ps": 6.2, "percent_of_heat": 2.5}, {"branch": 1, "at": "q = (1/11, 0, 0)", "equivalent_wavevectors": 6, "frequency_cm-1": 25, "speed_km_per_s": 3.8, "lifetime_ps": 18, "percent_of_heat": 2.2}, {"branch": 3, "at": "q = (1/11, 0, 1/3)", "equivalent_wavevectors": 6, "frequency_cm-1": 73, "speed_km_per_s": 6.5, "lifetime_ps": 5.8, "percent_of_heat": 2.1}], "heat_capacity_weighted_anharmonic_linewidth_percent_of_frequency": 3.0, "cubic_forces_at_classical_thermal_displacements_percent_of_harmonic": 16, "four_phonon_percent_of_heat_carrying_phonons_scattering": 7, "tunnelling_percent_of_conductivity": 10}, "measured": ["Measured: thermal conductivity 4.2 W/(m K) (trigonal, 298 K).", "Measured: thermal conductivity 4.5 W/(m K) (single crystal, in the basal plane, 300 K).", "Measured: thermal conductivity 4.4 W/(m K) (single crystal, along c, 300 K).", "Measured: thermal conductivity 4.6 W/(m K).", "Measured: thermal conductivity 5.234 W/(m K) (295 K)."], "ground_state": {"method": "r²SCAN", "program": "dft", "energy_above_hull_meV_per_atom": 0, "magnetic_order": "none"}, "notes_on_the_results": {"notes": ["The conductivity would be 8% higher without four-phonon scattering, and unchanged in the relaxation-time approximation.", "Our own correction for the longest sound waves, which phono3py's mesh samples poorly, gives 11% of the conductivity.", "A separate calculation of its harmonic spectrum, by frozen waves, found no imaginary mode at its own wavevectors."]}, "run_times": {"this_property": ["Drawing of randomly displaced supercells: 2 s on 4 vCPUs (AMD EPYC).", "r²SCAN single point, 144 runs: from 7 s (30 atoms, 9 k-points) to 51 s (50 atoms, 9 k-points) on 4 vCPUs, summing to 56 min.", "r²SCAN single point, 2 runs (50 atoms, 12 k-points): 14 to 16 s each on 16 vCPUs (AMD EPYC).", "r²SCAN DFPT permittivity and Born charges with their ground state (10 atoms, 108 k-points, 144-point k-mesh for the field's response in a reduced basis): 91 s on 4 vCPUs (AMD EPYC).", "phono3py and FourPhonon, phonon Boltzmann transport with three-phonon scattering and randomly sampled four-phonon processes, after a fit of force constants to given forces (10 atoms, 1,089 three-phonon q-points): 6.3 min on 16 vCPUs (AMD EPYC).", "Together these used 5.7 vCPU-hours."]}}